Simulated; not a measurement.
{"formula": "ZnIn2S4", "space_group": "R3m", "property": "one free layer's structure and bands, and the energy to peel it off the crystal", "method": {"name": "r²SCAN+rVV10", "program": "dft", "known_error": "In our tests its exfoliation energies lay within the wide scatter of measurements for three crystals and 35% under the one measurement for a fourth, and of gapless layers only graphene has been compared, whose work function it put 0.3 eV too low."}, "notes": ["The layer is polar, so its work functions are for its lower face and then its upper one, by the heights in its structure.", "The layer's values leave out spin–orbit coupling.", "The layer was relaxed with about 14 Å of vacuum between its images, keeping its symmetry, and wasn't tested for distortions or unstable vibrations. Its cell is converged to about 0.3% by its stress, with any steps made between relaxations in fixed cells.", "The space group and the ground state are the bulk crystal's, as are the sizes of the errors in the later notes, though their warnings about the method hold for the layer too.", "The remaining notes are on the crystal's structure and ground state.", "A real form can lie above another if it is made at high pressure or temperature. DFT can also misrank two forms, as r²SCAN puts rutile above anatase, and hcp Co above bcc."], "caution": "Some of these results are doubtful; see the notes after them.", "structure": {"free_layer": {"layer_group_in_its_standard_setting": "p3m1", "cell": {"a": 3.875, "b": 3.875, "gamma": 120.0}, "columns": ["element", "x", "y", "height_Å"], "atoms": [["Zn", 0.0, 0.0, 4.47], ["In", 0.6667, 0.3333, -3.587], ["In", 0.3333, 0.6667, 0.416], ["S", 0.3333, 0.6667, -4.719], ["S", 0.6667, 0.3333, -1.192], ["S", 0.0, 0.0, 1.614], ["S", 0.3333, 0.6667, 4.719]], "relaxed_in": "r²SCAN+rVV10"}, "bulk_crystal": {"cell": {"a": 3.875, "c": 36.669}, "sites": [["Zn", "3a", 0, 0, 0], ["In", "3a", 0, 0, 0.2292], ["In", "3a", 0, 0, 0.4542], ["S", "3a", 0, 0, 0.092], ["S", "3a", 0, 0, 0.3473], ["S", "3a", 0, 0, 0.5207], ["S", "3a", 0, 0, 0.9299]], "relaxed_in": "r²SCAN+rVV10", "starting_structure": "a measured one from the Crystallography Open Database"}}, "values": {"exfoliation_energy_meV_per_Å2": 34.2, "exfoliation_energy_meV_per_atom": 63, "exfoliation_energy_from_a_better_stacking_meV_per_Å2": 34.7, "layer_band_gap_eV": 0.0, "layer_work_function_eV": [4.0, 6.67], "layer_step_in_vacuum_level_eV": 2.66, "layer_magnetic_order": "none", "layer_thickness_between_outermost_nuclei_Å": 9.44, "layer_strain_when_freed_percent": 0.0, "layer_spacing_in_the_crystal_Å": 12.22, "shortest_contact_between_layers_Å": 3.37}, "ground_state": {"method": "r²SCAN+rVV10", "program": "dft", "energy_above_hull_meV_per_atom": 79, "magnetic_order": "none"}, "notes_on_the_results": {"notes": ["By an estimate from runs of rigid layers, the crystal would gain 0.5 meV/Å² by sliding its layers to another stacking.", "The layer's bands touch or nearly do, so in this method any gap is under 0.05 eV.", "The shortest contact between the crystal's layers is Zn–S, which may be partly a chemical bond, unlike those in the van der Waals crystals of our tests.", "The remaining notes are on the crystal's structure and ground state.", "The crystal lies 79 meV per atom above another structure of this formula, one from the Materials Project in space group Fd-3m.", "At its size, the gap in r²SCAN+rVV10 is typically 20 to 40% too narrow, by our tests, and can be under half the real one."]}, "run_times": {"this_property": ["r²SCAN+rVV10 single point, 7 runs (7 atoms): from 12 s (64 k-points, cell with vacuum) to 26 s (64 k-points, spin-polarised, cell with vacuum) on 4 vCPUs (AMD EPYC), summing to 2.3 min.", "r²SCAN+rVV10 single point (7 atoms, 192 k-points): 9 s on 16 vCPUs (AMD EPYC).", "r²SCAN+rVV10 relaxation in a fixed cell, 2 runs (7 atoms, 64 k-points, cell with vacuum, 7 steps): 21 to 24 s each on 4 vCPUs (AMD EPYC).", "r²SCAN+rVV10 single point with band energies, 3 runs (7 atoms, 196 k-points, cell with vacuum): from 14 s (bands at 73 k-points) to 21 s (bands at 338 k-points) on 16 vCPUs (AMD EPYC), summing to 51 s.", "Together these used 28 vCPU-minutes."]}}